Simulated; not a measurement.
{"series": "AlN with 16 Gd on cation sites, in a cell of 48 formula units, as a film", "what_changes": "the strain", "about": "These values are gathered from the members' own records, and the series may have further members that aren't given here. A pair of members is compared in the methods that have both. The methods disagree on it if two put it in opposite orders, each by more than any stated margin, and it's otherwise too close to tell if one is within that margin. Signs are counted likewise. A percentage is null where the mean size is within the margin. Agreement between methods doesn't show that they're right.", "quantities": [{"quantity": "the wurtzite phase's gap, in eV", "methods_and_checks": ["DFT, from structures that the learned potential PET-MAD proposed. Each semilocal functional has its own relaxations, and any other method is a single point on those of r²SCAN+rVV10. A film is a bulk cell, strained from its own composition's stress-free wurtzite phase. The gap counts a defect's level. The nearest checks against measurements follow. The HSE06 gap, against AlScN, AlBN, AlYN and ZnMgO films: 12% off on 13 values (mark 10%); the changes are 39% off; 7 of 8 go the right way. This missed our marks."], "members": [{"member": "-3%", "r²SCAN+rVV10": 3.08, "r²SCAN": 3.11, "PBEsol": 2.6, "LDA": 2.67, "HSE06": 3.78}, {"member": "-2%", "r²SCAN+rVV10": 3.04, "r²SCAN": 3.07, "PBEsol": 2.56, "LDA": 2.63, "HSE06": 3.76}, {"member": "-1%", "r²SCAN+rVV10": 3.01, "r²SCAN": 3.04, "PBEsol": 2.52, "LDA": 2.6, "HSE06": 3.72}, {"member": "0%", "r²SCAN+rVV10": 2.95, "r²SCAN": 2.98, "PBEsol": 2.5, "LDA": 2.52, "HSE06": 3.68}, {"member": "1%", "r²SCAN+rVV10": 2.86, "r²SCAN": 2.89, "PBEsol": 2.44, "LDA": 2.41, "HSE06": 3.6}, {"member": "2%", "r²SCAN+rVV10": 2.77, "r²SCAN": 2.8, "PBEsol": 2.36, "LDA": 2.32, "HSE06": 3.52}, {"member": "3%", "r²SCAN+rVV10": 2.68, "r²SCAN": 2.72, "PBEsol": 2.28, "LDA": 2.24, "HSE06": 3.44}], "agreement": {"margin": 0.03, "all methods": {"on_each_member's_sign": {"agree": 7, "disagree": 0}, "on_each_pair's_order": {"agree": 18, "disagree": 0, "too_close_to_tell": 3}}, "r²SCAN against r²SCAN+rVV10": {"on_each_member's_sign": {"agree": 7, "disagree": 0}, "on_each_pair's_order": {"agree": 20, "disagree": 0, "too_close_to_tell": 1}, "mean_difference": 0.0314, "mean_absolute_difference_as_percent_of_the_mean_size": 1.1, "mean_absolute_difference_in_changes_between_members_as_percent_of_their_mean_size": 1.6}, "PBEsol against r²SCAN+rVV10": {"on_each_member's_sign": {"agree": 7, "disagree": 0}, "on_each_pair's_order": {"agree": 19, "disagree": 0, "too_close_to_tell": 2}, "mean_difference": -0.447, "mean_absolute_difference_as_percent_of_the_mean_size": 15.4, "mean_absolute_difference_in_changes_between_members_as_percent_of_their_mean_size": 24.9}, "LDA against r²SCAN+rVV10": {"on_each_member's_sign": {"agree": 7, "disagree": 0}, "on_each_pair's_order": {"agree": 20, "disagree": 0, "too_close_to_tell": 1}, "mean_difference": -0.429, "mean_absolute_difference_as_percent_of_the_mean_size": 14.7, "mean_absolute_difference_in_changes_between_members_as_percent_of_their_mean_size": 12.2}, "HSE06 against r²SCAN+rVV10": {"on_each_member's_sign": {"agree": 7, "disagree": 0}, "on_each_pair's_order": {"agree": 19, "disagree": 0, "too_close_to_tell": 2}, "mean_difference": 0.73, "mean_absolute_difference_as_percent_of_the_mean_size": 25.1, "mean_absolute_difference_in_changes_between_members_as_percent_of_their_mean_size": 14.8}}}, {"quantity": "the barrier to uniform reversal by the layered hexagonal structure, in meV per formula unit", "methods_and_checks": ["DFT, from structures that the learned potential PET-MAD proposed. Each semilocal functional has its own relaxations, and any other method is a single point on those of r²SCAN+rVV10. A film is a bulk cell, strained from its own composition's stress-free wurtzite phase. A barrier is its top over the starting state, so it leaves out the larger climb from any lower structure on the way. Barriers have no measured values. The nearest checks against measurements follow, for r²SCAN+rVV10. The steepest slope of a uniform reversal's energy against its polarisation, in stress-free cells, against alloy films' coercive fields: 4.0 times as large on 9 values (mark 50%). This missed our marks. In clamped AlScN it's 6 times. Films switch by nuclei and moving walls. That slope's relative changes, against those of coercive fields: the changes are 39% off; 12 of 14 go the right way. This met our marks."], "members": [{"member": "-3%", "r²SCAN+rVV10": 471.7, "r²SCAN": 454.9, "PBEsol": 457.4, "LDA": 477.4, "HSE06": 452.9}, {"member": "-2%", "r²SCAN+rVV10": 473.5, "r²SCAN": 460.6, "PBEsol": 444.9, "LDA": 465.0, "HSE06": 461.0}, {"member": "-1%", "r²SCAN+rVV10": 424.8, "r²SCAN": 415.5, "PBEsol": 394.2, "LDA": 411.1, "HSE06": 415.9}, {"member": "0%", "r²SCAN+rVV10": 374.4, "r²SCAN": 368.5, "PBEsol": 341.6, "LDA": 355.1, "HSE06": 368.4}, {"member": "1%", "r²SCAN+rVV10": 325.3, "r²SCAN": 322.4, "PBEsol": 290.8, "LDA": 301.3, "HSE06": 321.7}, {"member": "2%", "r²SCAN+rVV10": 279.2, "r²SCAN": 278.4, "PBEsol": 244.0, "LDA": 251.9, "HSE06": 277.3}, {"member": "3%", "r²SCAN+rVV10": 235.9, "r²SCAN": 236.7, "PBEsol": 201.2, "LDA": 207.2, "HSE06": 235.1}], "agreement": {"margin": 2.0, "all methods": {"on_each_member's_sign": {"agree": 7, "disagree": 0}, "on_each_pair's_order": {"agree": 20, "disagree": 1}}, "r²SCAN against r²SCAN+rVV10": {"on_each_member's_sign": {"agree": 7, "disagree": 0}, "on_each_pair's_order": {"agree": 20, "disagree": 0, "too_close_to_tell": 1}, "mean_difference": -6.83, "mean_absolute_difference_as_percent_of_the_mean_size": 1.9, "mean_absolute_difference_in_changes_between_members_as_percent_of_their_mean_size": 7.0}, "PBEsol against r²SCAN+rVV10": {"on_each_member's_sign": {"agree": 7, "disagree": 0}, "on_each_pair's_order": {"agree": 20, "disagree": 0, "too_close_to_tell": 1}, "mean_difference": -30.1, "mean_absolute_difference_as_percent_of_the_mean_size": 8.2, "mean_absolute_difference_in_changes_between_members_as_percent_of_their_mean_size": 6.6}, "LDA against r²SCAN+rVV10": {"on_each_member's_sign": {"agree": 7, "disagree": 0}, "on_each_pair's_order": {"agree": 20, "disagree": 0, "too_close_to_tell": 1}, "mean_difference": -16.5, "mean_absolute_difference_as_percent_of_the_mean_size": 4.9, "mean_absolute_difference_in_changes_between_members_as_percent_of_their_mean_size": 12.6}, "HSE06 against r²SCAN+rVV10": {"on_each_member's_sign": {"agree": 7, "disagree": 0}, "on_each_pair's_order": {"agree": 20, "disagree": 0, "too_close_to_tell": 1}, "mean_difference": -7.5, "mean_absolute_difference_as_percent_of_the_mean_size": 2.0, "mean_absolute_difference_in_changes_between_members_as_percent_of_their_mean_size": 6.7}}}, {"quantity": "the barrier on the lowest free path found, in meV per formula unit", "methods_and_checks": ["DFT, from structures that the learned potential PET-MAD proposed. Each semilocal functional has its own relaxations, and any other method is a single point on those of r²SCAN+rVV10. A film is a bulk cell, strained from its own composition's stress-free wurtzite phase. A barrier is its top over the starting state, so it leaves out the larger climb from any lower structure on the way. On a free path the rows of atoms needn't reverse in step, so its barrier depends on the cell's size. The main method is r²SCAN+rVV10. The other methods have only the saddle that is highest in the main one. Barriers have no measured values. The nearest checks against measurements follow, for r²SCAN+rVV10. The steepest slope of a uniform reversal's energy against its polarisation, in stress-free cells, against alloy films' coercive fields: 4.0 times as large on 9 values (mark 50%). This missed our marks. In clamped AlScN it's 6 times. Films switch by nuclei and moving walls. That slope's relative changes, against those of coercive fields: the changes are 39% off; 12 of 14 go the right way. This met our marks."], "members": [{"member": "-3%", "note": "Its own record lists a doubt. In PET-MAD the free path passes through a structure 21 meV per formula unit below both polar states. The barrier that is given counts from the start, and the climb out of that structure is larger. On the free path HSE06 has only a point at the r²SCAN+rVV10 top, and is much lower there. Its own top may lie elsewhere on that path and be higher.", "r²SCAN+rVV10": 17.6, "r²SCAN": 12.6, "PBEsol": 19.8, "LDA": 22.3, "HSE06": 8.5}, {"member": "-2%", "note": "Its own record lists a doubt. On the free path HSE06 has only a point at the r²SCAN+rVV10 top, and is much lower there. Its own top may lie elsewhere on that path and be higher.", "r²SCAN+rVV10": 21.7, "r²SCAN": 16.6, "PBEsol": 24.6, "LDA": 27.5, "HSE06": 13.6}, {"member": "-1%", "r²SCAN+rVV10": 23.7, "r²SCAN": 20.7, "PBEsol": 23.5, "LDA": 25.5, "HSE06": 17.9}, {"member": "0%", "r²SCAN+rVV10": 25.6, "r²SCAN": 21.4, "PBEsol": 26.9, "LDA": 29.7, "HSE06": 18.4}, {"member": "1%", "note": "Its own record lists a doubt. On the free path HSE06 has only a point at the r²SCAN+rVV10 top, and is much lower there. Its own top may lie elsewhere on that path and be higher.", "r²SCAN+rVV10": 29.0, "r²SCAN": 23.6, "PBEsol": 32.0, "LDA": 35.4, "HSE06": 19.8}, {"member": "2%", "r²SCAN+rVV10": 31.2, "r²SCAN": 26.2, "PBEsol": 33.5, "LDA": 36.7, "HSE06": 23.0}, {"member": "3%", "r²SCAN+rVV10": 32.4, "r²SCAN": 27.9, "PBEsol": 34.0, "LDA": 36.9, "HSE06": 25.2}], "agreement": {"margin": 2.0, "all methods": {"on_each_member's_sign": {"agree": 7, "disagree": 0}, "on_each_pair's_order": {"agree": 14, "disagree": 0, "too_close_to_tell": 7}}, "r²SCAN against r²SCAN+rVV10": {"on_each_member's_sign": {"agree": 7, "disagree": 0}, "on_each_pair's_order": {"agree": 18, "disagree": 0, "too_close_to_tell": 3}, "mean_difference": -4.6, "mean_absolute_difference_as_percent_of_the_mean_size": 17.8, "mean_absolute_difference_in_changes_between_members_as_percent_of_their_mean_size": 13.8}, "PBEsol against r²SCAN+rVV10": {"on_each_member's_sign": {"agree": 7, "disagree": 0}, "on_each_pair's_order": {"agree": 16, "disagree": 0, "too_close_to_tell": 5}, "mean_difference": 1.87, "mean_absolute_difference_as_percent_of_the_mean_size": 7.5, "mean_absolute_difference_in_changes_between_members_as_percent_of_their_mean_size": 19.7}, "LDA against r²SCAN+rVV10": {"on_each_member's_sign": {"agree": 7, "disagree": 0}, "on_each_pair's_order": {"agree": 16, "disagree": 0, "too_close_to_tell": 5}, "mean_difference": 4.69, "mean_absolute_difference_as_percent_of_the_mean_size": 18.1, "mean_absolute_difference_in_changes_between_members_as_percent_of_their_mean_size": 26.5}, "HSE06 against r²SCAN+rVV10": {"on_each_member's_sign": {"agree": 7, "disagree": 0}, "on_each_pair's_order": {"agree": 16, "disagree": 0, "too_close_to_tell": 5}, "mean_difference": -7.83, "mean_absolute_difference_as_percent_of_the_mean_size": 30.2, "mean_absolute_difference_in_changes_between_members_as_percent_of_their_mean_size": 21.8}}}, {"quantity": "the polarisation that reverses by the layered hexagonal structure, in μC/cm²", "methods_and_checks": ["DFT, from structures that the learned potential PET-MAD proposed. Each semilocal functional has its own relaxations, and any other method is a single point on those of r²SCAN+rVV10. A film is a bulk cell, strained from its own composition's stress-free wurtzite phase. The nearest checks against measurements follow, for r²SCAN+rVV10. The polarisation, against the remanent one of AlScN, AlBN, AlYN, AlGdN, GaScN and ZnMgO films: 7% off on 15 values (mark 10%); the changes are 37% off; 6 of 6 go the right way. This met our marks."], "members": [{"member": "-3%", "r²SCAN+rVV10": 124.4, "r²SCAN": 123.7, "PBEsol": 123.5, "LDA": 125.7}, {"member": "-2%", "r²SCAN+rVV10": 119.1, "r²SCAN": 118.6, "PBEsol": 118.2, "LDA": 120.3}, {"member": "-1%", "r²SCAN+rVV10": 113.8, "r²SCAN": 113.4, "PBEsol": 112.7, "LDA": 114.6}, {"member": "0%", "r²SCAN+rVV10": 108.4, "r²SCAN": 108.2, "PBEsol": 107.1, "LDA": 108.8}, {"member": "1%", "r²SCAN+rVV10": 103.0, "r²SCAN": 102.9, "PBEsol": 101.5, "LDA": 102.9}, {"member": "2%", "r²SCAN+rVV10": 97.7, "r²SCAN": 97.8, "PBEsol": 95.9, "LDA": 97.2}, {"member": "3%", "r²SCAN+rVV10": 92.6, "r²SCAN": 92.8, "PBEsol": 90.4, "LDA": 91.4}], "agreement": {"margin": 0.3, "all methods": {"on_each_member's_sign": {"agree": 7, "disagree": 0}, "on_each_pair's_order": {"agree": 21, "disagree": 0}}, "r²SCAN against r²SCAN+rVV10": {"on_each_member's_sign": {"agree": 7, "disagree": 0}, "on_each_pair's_order": {"agree": 21, "disagree": 0}, "mean_difference": -0.229, "mean_absolute_difference_as_percent_of_the_mean_size": 0.3, "mean_absolute_difference_in_changes_between_members_as_percent_of_their_mean_size": 2.8}, "PBEsol against r²SCAN+rVV10": {"on_each_member's_sign": {"agree": 7, "disagree": 0}, "on_each_pair's_order": {"agree": 21, "disagree": 0}, "mean_difference": -1.39, "mean_absolute_difference_as_percent_of_the_mean_size": 1.3, "mean_absolute_difference_in_changes_between_members_as_percent_of_their_mean_size": 4.1}, "LDA against r²SCAN+rVV10": {"on_each_member's_sign": {"agree": 7, "disagree": 0}, "on_each_pair's_order": {"agree": 21, "disagree": 0}, "mean_difference": 0.271, "mean_absolute_difference_as_percent_of_the_mean_size": 0.7, "mean_absolute_difference_in_changes_between_members_as_percent_of_their_mean_size": 7.9}}}]}